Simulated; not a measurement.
{"formula": "Na3IBr2", "space_group": "Immm", "property": "spin–orbit splittings at the band edges", "method": {"name": "r²SCAN with spin–orbit coupling", "program": "dft", "known_error": "In our tests on 11 semiconductors with no atom heavier than tellurium, r²SCAN's split-off energies were typically 5% under the measured ones (in Carrier and Wei, arXiv:cond-mat/0403409), while its gaps are usually too narrow, and its spin splittings have had only one test against measurement (Sakano et al., arXiv:1205.3005)."}, "notes": ["The bands, and so the gap, were made self-consistent with spin–orbit coupling, with no atom moved.", "The crystal has an inversion, which with time reversal keeps every level twofold, so no band's spins are split.", "The remaining notes are on the crystal's structure and ground state.", "The gap of a halide in r²SCAN+rVV10 is typically 25 to 35% too narrow, by our tests.", "With spin–orbit coupling a gap in r²SCAN+rVV10 is usually too narrow, so it needn't be nearer the real one than the gap without."], "structure": {"cell": {"a": 4.29, "b": 6.098, "c": 12.873}, "sites": [["Na", "2a", 0, 0, 0], ["Na", "4i", 0, 0, 0.3204], ["I", "2d", 0.5, 0, 0.5], ["Br", "4j", 0.5, 0, 0.1656]], "relaxed_in": "r²SCAN+rVV10", "starting_structure": "a calculated one from the Alexandria database"}, "values": {"r²SCAN_gap_without_the_coupling_eV": 4.43, "r²SCAN_gap_with_the_coupling_eV": 4.27, "valence_top_at": "Γ", "conduction_bottom_at": "Γ", "valence_spin_splitting_meV": 0, "valence_spin_splitting_coefficient_α_eV_Å": 0, "conduction_spin_splitting_meV": 0, "conduction_spin_splitting_coefficient_α_eV_Å": 0}, "ground_state": {"method": "r²SCAN+rVV10", "program": "dft", "energy_above_hull_meV_per_atom": 13, "magnetic_order": "none"}, "notes_on_the_results": {"notes": ["Without the coupling, neither edge is a threefold level that lies clear of the other bands, so no split-off energy is given."]}, "run_times": {"this_property": ["r²SCAN single point, 2 runs (6 atoms): 5 s (72 k-points) and 13 s (240 k-points) on 4 vCPUs (Intel Xeon).", "r²SCAN single point with band energies, 2 runs (6 atoms, 72 k-points): 8 s (bands at 8 k-points) and 12 s (bands at 78 k-points) on 4 vCPUs (Intel Xeon).", "r²SCAN+SOC single point with band energies (6 atoms, 72 k-points, with a search for the band edges over many further k-points): 11 s on 16 vCPUs (Intel Xeon).", "Together these used 5.5 vCPU-minutes."]}}